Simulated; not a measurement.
{"step": "SiCH3* → CH3* + Si*", "face": "Mo₅Si₃(110)", "about": "Part of a network of reactions for the thermal atomic layer deposition of Mo5Si3 on itself. The slab was cut from the crystal at rev-vdW-DF2's lattice (a = 9.661, c = 4.905 Å), and is 6.8 Å thick, with its lowest 39% of atoms held and Si outermost. In rev-vdW-DF2 it had the lowest surface energy of 18 endings of 3 low-index faces that aren't polar, each in its smallest cell, at chemical potentials midway between those of the film's equilibria with its two neighbouring solids. In rev-vdW-DF2's tests of this slab with Cl, CO and an adatom, a finer k-mesh than the energies' moved an energy of adsorption by up to 0.01 eV (0.7%), a wider cell (where the site was the same) by 0.010 eV (0.5%), and more held layers by 0.11 eV (5.8%), where the percentages are of those energies' mean size.", "method": "Plane-wave PAW DFT in our DFT code. rev-vdW-DF2 made the structures and vibrations, from starts that learned potentials proposed, and r²SCAN+rVV10, optB88-vdW and RPBE are single points on those structures. optB88-vdW is close kin to rev-vdW-DF2, so their agreement shows little, and RPBE has no dispersion, so it binds large fragments too weakly. A star marks what is adsorbed. Each fragment is alone in its cell on a clean face, where a film that grows is crowded and rough. Energies are electronic, with no zero-point energy unless they say so. The slab is Mo30Si24, with its lowest 21 atoms held, in a cell of 1.01 nm² by 22.5 Å, with a dipole correction. Its k-mesh is 2×2 shifted for structures and 3×3 for energies, which are extrapolated from a Gaussian smearing of 0.2 eV. Each energy had a search for lower electronic states. rev-vdW-DF2's also tested for a magnet, and the other methods have spin only where it found one. Wavenumbers are with the slab held still, so by the reduced mass the stretch of a bond to one of its atoms is too low, by up to about half where that atom is much the lighter. Reactants and products are each at their lowest found, and apart, from runs that aren't among those timed here. Atoms count as bonded within 1.22 times the sum of their covalent radii plus 0.1 Å, and hollows of different stacking aren't told apart.", "search": "The learned potential PET-MAD began 18 scans and 40 guesses with the bonds half made, and refined the lowest, which it also tried at 24 other places. Another learned potential climbed from 32 copies of the lowest tops. DFT tried 2 of the lowest paths, and a lower one may exist. Moves between sites and conformers are taken to be faster than the step. One calculator jumped between all these structures, which is the likely cause of any warning on its trajectory's energy.", "known_errors": ["Against 15 barriers of small molecules on Ru, Rh, Ir and NiAl, derived from measurements (three are those of functionals that match molecular beams, one of them RPBE), the mean absolute error was 0.41 eV (46% of the mean size) in rev-vdW-DF2, 0.50 (55%) in r²SCAN+rVV10, 0.35 (39%) in optB88-vdW and 0.16 (18%) in RPBE. On average rev-vdW-DF2 put the 7 from the gas 0.56 eV (77%) too low, the 5 splittings on the surface 0.29 eV (31%) too low and the 3 recombinations 0.28 eV (22%) too high. In rev-vdW-DF2, 29 differences between them of over 0.2 eV (0.87 on average) were 58% off, and 86% had the right sign. So rev-vdW-DF2 missed our pass mark (0.2 eV and 25%, with differences under 50% off and 85% right in sign). RPBE met it. Trends between faces are barely tested. No measured case had a halogen, a precursor or a large ligand, or was on Mo or a silicide.", "A random 162 steps were searched again on PET-MAD alone, about three times as hard and from another seed. In rev-vdW-DF2 its top was over 0.1 eV lower (about 14% of a typical barrier) in 24, and that much higher in 11. Only 10 of the lower ones were converged saddles that lead to the products, and those were at most 0.5 eV lower.", "As a test of the program alone, VASP made r²SCAN+rVV10 single points on the same structures for 1099 steps of smaller fragments without spin. Its barriers differed from our DFT code's by a mean 0.004 eV (0.6% of their mean size), and by at most 0.03."], "outcome": "The top is a saddle that was converged on DFT's forces, with a negative curvature along its mode. DFT relaxations from its two sides gave the structures before and after it. Those could stop at 0.05 eV/Å, so either may be a shelf and no true minimum.", "top_above_the_reactants_eV": {"rev-vdW-DF2": 1.45, "r²SCAN+rVV10": 1.62, "optB88-vdW": 1.51, "RPBE": 1.6, "range": "0.17 eV, 11% of their mean size (0.17 eV without RPBE)"}, "reaction_energy_eV": {"rev-vdW-DF2": 0.54, "r²SCAN+rVV10": 0.59, "optB88-vdW": 0.63, "RPBE": 0.7, "range": "0.16 eV, 26% of their mean size (0.09 eV without RPBE)", "signs": "agree"}, "rates": {"about": "By transition-state theory, at kT/h over the highest in free energy of the top and the two sides, with no tunnelling, diffusion or count of equivalent paths. Where two fragments meet, a constant is per site, and is to be multiplied by both coverages. The adsorbate's atoms vibrate harmonically on a rigid slab, with imaginary modes and those under 50 cm⁻¹ raised to that, which understates the entropy of what is loosely bound.", "°C": [200, 300, 400], "forward": {"rev-vdW-DF2_zero_point_change_to_the_top_eV": -0.05, "rev-vdW-DF2_prefactor_over_the_top_at_300_°C_per_s": "1.1e+12", "log10_rate_constant_per_s": {"rev-vdW-DF2": [-2.9, -0.2, 1.6], "r²SCAN+rVV10": [-4.6, -1.7, 0.4], "optB88-vdW": [-3.5, -0.8, 1.2], "RPBE": [-4.5, -1.6, 0.5], "range": [1.7, 1.5, 1.2], "range_without_RPBE": [1.7, 1.5, 1.2]}}, "backward": {"rev-vdW-DF2_zero_point_change_to_the_top_eV": -0.02, "rev-vdW-DF2_prefactor_over_the_top_at_300_°C_per_s": "8.9e+12", "log10_rate_constant_per_s": {"rev-vdW-DF2": [3.5, 5.2, 6.4], "r²SCAN+rVV10": [2.2, 4.1, 5.5], "optB88-vdW": [3.7, 5.4, 6.5], "RPBE": [3.5, 5.2, 6.4], "range": [1.5, 1.3, 1.0], "range_without_RPBE": [1.5, 1.3, 1.0]}}}, "in_rev-vdW-DF2": {"apart": {"SiCH3*": "Si to 2 Mo and 1 Si", "CH3*": "C to 2 Mo; H to 1 Mo", "Si*": "Si to 3 Mo and 3 Si"}, "along_the_path": {"before": {"eV_against_the_top_on_the_structures_mesh": -0.1, "parting_C1–Si5_Å": 1.95, "bonded": "C to 1 Mo; H to 1 Mo; Si to 1 Mo and 2 Si"}, "top": {"eV_against_the_top_on_the_structures_mesh": 0.0, "parting_C1–Si5_Å": 2.22, "bonded": "C to 1 Mo; Si to 1 Mo and 3 Si"}, "after": {"eV_against_the_top_on_the_structures_mesh": -0.85, "parting_C1–Si5_Å": 3.21, "bonded": "C to 2 Mo; H to 1 Mo; Si to 3 Mo and 3 Si"}}, "at_the_top": {"bonds_to_the_slab_Å": {"C1–Mo(s)": [2.41], "Si5–Si(s)": [2.44, 2.46, 2.87], "Si5–Mo(s)": [2.65]}, "own_bonds_Å": {"C1–H2": 1.1, "C1–H3": 1.11, "C1–H4": 1.1, "C1–Si5": 2.22}, "bader_charge_e": -0.11, "bader_charges_e": {"C1": -0.52, "H2": 0.04, "H3": 0.02, "H4": 0.01, "Si5": 0.34}, "work_function_eV": {"clean": 4.92, "with_it": 4.7}, "d_band_centre_of_the_bonded_atoms_when_clean_eV": -0.32, "largest_move_of_a_slab_atom_Å": 0.2, "wavenumbers_cm-1": "205i 134 154 242 257 270 336 496 701 1164 1358 1368 2870 2917 2977", "structure_Å": "C1 0.00 0.00 1.51; H2 -0.83 0.71 1.36; H3 0.58 0.44 2.34; H4 -0.46 -0.95 1.84; Si5 1.98 -0.87 1.00; Mo(s) 0.50 0.36 -0.82; Si(s) 1.42 -2.32 -0.91; Si(s) 4.65 -0.58 -0.03; Si(s) 2.93 1.17 0.07"}}, "run_times": ["a search for a fragment's poses with the learned potential PET-MAD (59 atoms): 119 s on 16 vCPUs (AMD EPYC).", "a search for a step's saddles with the learned potential PET-MAD (59 atoms): 1,022 s on 16 vCPUs (AMD EPYC).", "rev-vdW-DF2 search for a saddle and its ends in our DFT code, with the learned potential PET-MAD choosing the steps, 2 runs (59 atoms): 472 to 500 s each on 16 vCPUs (Intel Xeon).", "rev-vdW-DF2 relaxation of a slab in our DFT code (54 atoms): 20 s on 16 vCPUs (AMD EPYC).", "rev-vdW-DF2 single point on a slab in our DFT code, with a search for lower electronic states, 3 runs (54 to 59 atoms): 14 to 141 s each on 16 vCPUs (AMD EPYC, Intel Xeon).", "r²SCAN+rVV10 single point on a slab in our DFT code, with a search for lower electronic states, 2 runs (54 to 59 atoms): 105 to 150 s each on 16 vCPUs (Intel Xeon).", "optB88-vdW single point on a slab in our DFT code, with a search for lower electronic states, 2 runs (54 to 59 atoms): 19 to 47 s each on 16 vCPUs (AMD EPYC).", "RPBE single point on a slab in our DFT code, with a search for lower electronic states, 2 runs (54 to 59 atoms): 16 to 23 s each on 16 vCPUs (AMD EPYC).", "searches for saddles and their ends with a learned potential, and not DFT (59 atoms): 24 s on one shared H100.", "rev-vdW-DF2 force constants of an adsorbate by finite differences in our DFT code (59 atoms): 920 s on 16 vCPUs (Intel Xeon)."]}